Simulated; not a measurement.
{"formula": "Ca3AlN3", "space_group": "P2_1/c", "property": "infrared spectrum", "method": {"name": "r²SCAN, from the harmonic vibrations at Γ and the Born charges", "program": "dft", "known_error": "In our tests of r²SCAN on 200 measured infrared and Raman lines of 41 crystals, half of the frequencies were within 1.6% and nine in ten within 7%, soft ones worst, but no intensity was compared with a measurement."}, "notes": ["By symmetry, the optical modes are 21Ag + 21Bg, seen in Raman spectra alone; and 20Au + 19Bu, seen in infrared spectra alone.", "Only a few kinds of bond are examined in naming a mode's motion, so it may also stretch others.", "The lines are at their harmonic, transverse frequencies. Stability away from Γ wasn't calculated. Intensities are areas, averaged over directions and for a mole of the formula as it's written. A relative one has the largest as 100, and is null where symmetry forbids the line. Brackets give the direction of the field that is absorbed. Only the main shares of the kinetic energy are given.", "The remaining notes are on the crystal's structure and ground state.", "The gap in r²SCAN is typically 20 to 30% too narrow, by our tests."], "caution": "Some of these results are doubtful; see the notes after them.", "structure": {"cell": {"a": 6.854, "b": 6.099, "c": 9.761, "beta": 93.83}, "sites": [["Ca", "4e", 0.076, 0.1419, 0.1495], ["Ca", "4e", 0.3529, 0.7175, 0.8047], ["Ca", "4e", 0.3729, 0.2069, 0.9238], ["Al", "4e", 0.1601, 0.5904, 0.0601], ["N", "4e", 0.1033, 0.0389, 0.3823], ["N", "4e", 0.2585, 0.6242, 0.5288], ["N", "4e", 0.3397, 0.0685, 0.6762]], "relaxed_in": "r²SCAN", "starting_structure": "a calculated one from the Materials Project"}, "values": {"infrared_active_lines": 39, "strongest_line_cm-1": 614, "its_intensity_km_per_mol": 845, "total_intensity_km_per_mol": 7046, "highest_polar_longitudinal_frequency_cm-1": 742, "lines": [{"frequency_cm-1": 85, "symmetry": "Ag", "relative_intensity": null, "raman_active": true, "kinetic_energy": "Ca 73%, N 25%"}, {"frequency_cm-1": 93, "symmetry": "Au (∥ b)", "relative_intensity": 2, "raman_active": false, "kinetic_energy": "Ca 92%"}, {"frequency_cm-1": 103, "symmetry": "Bu (⊥ b)", "relative_intensity": 10, "raman_active": false, "kinetic_energy": "Ca 83%"}, {"frequency_cm-1": 105, "symmetry": "Bg", "relative_intensity": null, "raman_active": true, "kinetic_energy": "Ca 79%, N 20%"}, {"frequency_cm-1": 123, "symmetry": "Bg", "relative_intensity": null, "raman_active": true, "kinetic_energy": "Ca 87%"}, {"frequency_cm-1": 126, "symmetry": "Bg", "relative_intensity": null, "raman_active": true, "kinetic_energy": "Ca 94%"}, {"frequency_cm-1": 127, "symmetry": "Au (∥ b)", "relative_intensity": 1, "raman_active": false, "kinetic_energy": "Ca 70%, N 20%"}, {"frequency_cm-1": 131, "symmetry": "Ag", "relative_intensity": null, "raman_active": true, "kinetic_energy": "Ca 94%"}, {"frequency_cm-1": 148, "symmetry": "Ag", "relative_intensity": null, "raman_active": true, "kinetic_energy": "Ca 85%"}, {"frequency_cm-1": 148, "symmetry": "Bu (⊥ b)", "relative_intensity": 5, "raman_active": false, "kinetic_energy": "Ca 85%"}, {"frequency_cm-1": 158, "symmetry": "Au (∥ b)", "relative_intensity": 2, "raman_active": false, "kinetic_energy": "Ca 85%"}, {"frequency_cm-1": 161, "symmetry": "Ag", "relative_intensity": null, "raman_active": true, "kinetic_energy": "Ca 88%"}, {"frequency_cm-1": 161, "symmetry": "Bg", "relative_intensity": null, "raman_active": true, "kinetic_energy": "Ca 92%"}, {"frequency_cm-1": 173, "symmetry": "Au (∥ b)", "relative_intensity": 9, "raman_active": false, "kinetic_energy": "Ca 80%"}, {"frequency_cm-1": 191, "symmetry": "Bu (⊥ b)", "relative_intensity": 55, "raman_active": false, "kinetic_energy": "Ca 62%, N 32%"}, {"frequency_cm-1": 197, "symmetry": "Ag", "relative_intensity": null, "raman_active": true, "kinetic_energy": "Ca 64%, N 24%"}, {"frequency_cm-1": 199, "symmetry": "Au (∥ b)", "relative_intensity": 6, "raman_active": false, "kinetic_energy": "Ca 80%, N 16%"}, {"frequency_cm-1": 206, "symmetry": "Ag", "relative_intensity": null, "raman_active": true, "kinetic_energy": "Ca 80%, N 15%"}, {"frequency_cm-1": 207, "symmetry": "Au (∥ b)", "relative_intensity": 0, "raman_active": false, "kinetic_energy": "Ca 55%, Al 23%, N 21%"}, {"frequency_cm-1": 210, "symmetry": "Bu (⊥ b)", "relative_intensity": 30, "raman_active": false, "kinetic_energy": "Ca 49%, N 30%, Al 21%"}, {"frequency_cm-1": 213, "symmetry": "Bg", "relative_intensity": null, "raman_active": true, "kinetic_energy": "Ca 76%"}, {"frequency_cm-1": 217, "symmetry": "Bu (⊥ b)", "relative_intensity": 4, "raman_active": false, "kinetic_energy": "Ca 90%"}, {"frequency_cm-1": 220, "symmetry": "Bu (⊥ b)", "relative_intensity": 8, "raman_active": false, "kinetic_energy": "Ca 71%, N 23%"}, {"frequency_cm-1": 224, "symmetry": "Au (∥ b)", "relative_intensity": 6, "raman_active": false, "kinetic_energy": "Ca 73%, N 21%"}, {"frequency_cm-1": 238, "symmetry": "Bg", "relative_intensity": null, "raman_active": true, "kinetic_energy": "Ca 56%, N 40%"}, {"frequency_cm-1": 239, "symmetry": "Bg", "relative_intensity": null, "raman_active": true, "kinetic_energy": "Ca 78%, N 20%"}, {"frequency_cm-1": 244, "symmetry": "Au (∥ b)", "relative_intensity": 8, "raman_active": false, "kinetic_energy": "Ca 55%, N 39%"}, {"frequency_cm-1": 248, "symmetry": "Ag", "relative_intensity": null, "raman_active": true, "kinetic_energy": "Ca 82%"}, {"frequency_cm-1": 249, "symmetry": "Bg", "relative_intensity": null, "raman_active": true, "kinetic_energy": "Ca 79%, N 17%"}, {"frequency_cm-1": 250, "symmetry": "Bu (⊥ b)", "relative_intensity": 0, "raman_active": false, "kinetic_energy": "Ca 78%, N 19%"}, {"frequency_cm-1": 259, "symmetry": "Ag", "relative_intensity": null, "raman_active": true, "kinetic_energy": "Ca 70%, N 21%"}, {"frequency_cm-1": 262, "symmetry": "Bg", "relative_intensity": null, "raman_active": true, "kinetic_energy": "Ca 65%, N 23%"}, {"frequency_cm-1": 266, "symmetry": "Ag", "relative_intensity": null, "raman_active": true, "kinetic_energy": "Ca 68%, N 23%"}, {"frequency_cm-1": 270, "symmetry": "Ag", "relative_intensity": null, "raman_active": true, "kinetic_energy": "Ca 67%, N 32%"}, {"frequency_cm-1": 271, "symmetry": "Au (∥ b)", "relative_intensity": 2, "raman_active": false, "kinetic_energy": "N 37%, Al 32%, Ca 31%", "motion": "shifts Al₂N₆ groups"}, {"frequency_cm-1": 272, "symmetry": "Bu (⊥ b)", "relative_intensity": 0, "raman_active": false, "kinetic_energy": "Ca 63%, N 30%"}, {"frequency_cm-1": 284, "symmetry": "Au (∥ b)", "relative_intensity": 5, "raman_active": false, "kinetic_energy": "Ca 66%, N 28%"}, {"frequency_cm-1": 288, "symmetry": "Bu (⊥ b)", "relative_intensity": 39, "raman_active": false, "kinetic_energy": "Ca 59%, N 35%"}, {"frequency_cm-1": 293, "symmetry": "Bg", "relative_intensity": null, "raman_active": true, "kinetic_energy": "N 46%, Al 29%, Ca 25%", "motion": "turns Al₂N₆ groups"}, {"frequency_cm-1": 296, "symmetry": "Au (∥ b)", "relative_intensity": 87, "raman_active": false, "kinetic_energy": "N 55%, Ca 41%"}, {"frequency_cm-1": 297, "symmetry": "Ag", "relative_intensity": null, "raman_active": true, "kinetic_energy": "N 56%, Ca 39%"}, {"frequency_cm-1": 298, "symmetry": "Bu (⊥ b)", "relative_intensity": 71, "raman_active": false, "kinetic_energy": "N 44%, Ca 39%, Al 17%"}, {"frequency_cm-1": 311, "symmetry": "Bg", "relative_intensity": null, "raman_active": true, "kinetic_energy": "Ca 44%, N 42%"}, {"frequency_cm-1": 322, "symmetry": "Ag", "relative_intensity": null, "raman_active": true, "kinetic_energy": "Ca 50%, N 45%"}, {"frequency_cm-1": 324, "symmetry": "Bu (⊥ b)", "relative_intensity": 18, "raman_active": false, "kinetic_energy": "Ca 55%, N 39%"}, {"frequency_cm-1": 328, "symmetry": "Au (∥ b)", "relative_intensity": 12, "raman_active": false, "kinetic_energy": "N 56%, Ca 40%"}, {"frequency_cm-1": 338, "symmetry": "Bg", "relative_intensity": null, "raman_active": true, "kinetic_energy": "Ca 62%, N 29%"}, {"frequency_cm-1": 350, "symmetry": "Ag", "relative_intensity": null, "raman_active": true, "kinetic_energy": "N 65%, Al 28%", "motion": "bends Al₂N₆ groups"}, {"frequency_cm-1": 354, "symmetry": "Bg", "relative_intensity": null, "raman_active": true, "kinetic_energy": "N 70%, Al 16%", "motion": "bends Al₂N₆ groups"}, {"frequency_cm-1": 359, "symmetry": "Ag", "relative_intensity": null, "raman_active": true, "kinetic_energy": "N 87%", "motion": "bends Al₂N₆ groups"}, {"frequency_cm-1": 367, "symmetry": "Au (∥ b)", "relative_intensity": 0, "raman_active": false, "kinetic_energy": "N 62%, Al 22%, Ca 17%", "motion": "bends Al₂N₆ groups"}, {"frequency_cm-1": 370, "symmetry": "Bu (⊥ b)", "relative_intensity": 22, "raman_active": false, "kinetic_energy": "N 79%, Ca 16%", "motion": "bends Al₂N₆ groups"}, {"frequency_cm-1": 392, "symmetry": "Bg", "relative_intensity": null, "raman_active": true, "kinetic_energy": "N 89%", "motion": "bends Al₂N₆ groups"}, {"frequency_cm-1": 398, "symmetry": "Bu (⊥ b)", "relative_intensity": 30, "raman_active": false, "kinetic_energy": "N 84%", "motion": "bends Al₂N₆ groups"}, {"frequency_cm-1": 410, "symmetry": "Au (∥ b)", "relative_intensity": 0, "raman_active": false, "kinetic_energy": "N 58%, Ca 30%", "motion": "bends Al₂N₆ groups"}, {"frequency_cm-1": 415, "symmetry": "Ag", "relative_intensity": null, "raman_active": true, "kinetic_energy": "Al 45%, N 42%", "motion": "bends Al₂N₆ groups"}, {"frequency_cm-1": 419, "symmetry": "Bu (⊥ b)", "relative_intensity": 3, "raman_active": false, "kinetic_energy": "N 62%, Al 28%", "motion": "bends Al₂N₆ groups"}, {"frequency_cm-1": 421, "symmetry": "Bg", "relative_intensity": null, "raman_active": true, "kinetic_energy": "Al 43%, N 42%, Ca 16%", "motion": "bends Al₂N₆ groups"}, {"frequency_cm-1": 438, "symmetry": "Au (∥ b)", "relative_intensity": 4, "raman_active": false, "kinetic_energy": "N 82%", "motion": "bends Al₂N₆ groups"}, {"frequency_cm-1": 442, "symmetry": "Ag", "relative_intensity": null, "raman_active": true, "kinetic_energy": "Al 48%, N 44%", "motion": "bends Al₂N₆ groups"}, {"frequency_cm-1": 448, "symmetry": "Bg", "relative_intensity": null, "raman_active": true, "kinetic_energy": "N 57%, Al 37%"}, {"frequency_cm-1": 483, "symmetry": "Ag", "relative_intensity": null, "raman_active": true, "kinetic_energy": "N 50%, Al 48%", "motion": "bends Al₂N₆ groups"}, {"frequency_cm-1": 493, "symmetry": "Au (∥ b)", "relative_intensity": 17, "raman_active": false, "kinetic_energy": "N 62%, Al 32%", "motion": "bends Al₂N₆ groups"}, {"frequency_cm-1": 500, "symmetry": "Bu (⊥ b)", "relative_intensity": 18, "raman_active": false, "kinetic_energy": "N 63%, Al 30%", "motion": "bends Al₂N₆ groups"}, {"frequency_cm-1": 514, "symmetry": "Bg", "relative_intensity": null, "raman_active": true, "kinetic_energy": "Al 52%, N 37%", "motion": "bends Al₂N₆ groups"}, {"frequency_cm-1": 546, "symmetry": "Ag", "relative_intensity": null, "raman_active": true, "kinetic_energy": "N 91%", "motion": "stretches Al–N antisymmetrically"}, {"frequency_cm-1": 549, "symmetry": "Bg", "relative_intensity": null, "raman_active": true, "kinetic_energy": "N 95%", "motion": "stretches Al–N antisymmetrically"}, {"frequency_cm-1": 560, "symmetry": "Au (∥ b)", "relative_intensity": 1, "raman_active": false, "kinetic_energy": "N 61%, Al 37%", "motion": "stretches Al–N"}, {"frequency_cm-1": 572, "symmetry": "Bu (⊥ b)", "relative_intensity": 84, "raman_active": false, "kinetic_energy": "N 64%, Al 35%", "motion": "stretches Al–N"}, {"frequency_cm-1": 603, "symmetry": "Bu (⊥ b)", "relative_intensity": 55, "raman_active": false, "kinetic_energy": "N 63%, Al 36%", "motion": "stretches Al–N"}, {"frequency_cm-1": 614, "symmetry": "Au (∥ b)", "relative_intensity": 100, "raman_active": false, "kinetic_energy": "N 74%, Al 26%", "motion": "stretches Al–N"}, {"frequency_cm-1": 628, "symmetry": "Ag", "relative_intensity": null, "raman_active": true, "kinetic_energy": "N 68%, Al 32%", "motion": "stretches Al–N"}, {"frequency_cm-1": 631, "symmetry": "Bu (⊥ b)", "relative_intensity": 71, "raman_active": false, "kinetic_energy": "N 70%, Al 30%", "motion": "stretches Al–N"}, {"frequency_cm-1": 646, "symmetry": "Bg", "relative_intensity": null, "raman_active": true, "kinetic_energy": "N 66%, Al 33%", "motion": "stretches Al–N"}, {"frequency_cm-1": 656, "symmetry": "Ag", "relative_intensity": null, "raman_active": true, "kinetic_energy": "N 85%", "motion": "stretches Al–N symmetrically"}, {"frequency_cm-1": 658, "symmetry": "Au (∥ b)", "relative_intensity": 10, "raman_active": false, "kinetic_energy": "N 92%", "motion": "stretches Al–N"}, {"frequency_cm-1": 662, "symmetry": "Bg", "relative_intensity": null, "raman_active": true, "kinetic_energy": "N 78%, Al 21%", "motion": "stretches Al–N"}, {"frequency_cm-1": 677, "symmetry": "Bu (⊥ b)", "relative_intensity": 27, "raman_active": false, "kinetic_energy": "N 89%", "motion": "stretches Al–N"}, {"frequency_cm-1": 690, "symmetry": "Au (∥ b)", "relative_intensity": 9, "raman_active": false, "kinetic_energy": "N 64%, Al 34%", "motion": "stretches Al–N"}, {"frequency_cm-1": 694, "symmetry": "Ag", "relative_intensity": null, "raman_active": true, "kinetic_energy": "N 84%, Al 15%", "motion": "stretches Al–N symmetrically"}, {"frequency_cm-1": 705, "symmetry": "Bg", "relative_intensity": null, "raman_active": true, "kinetic_energy": "N 92%", "motion": "stretches Al–N"}]}, "ground_state": {"method": "r²SCAN", "program": "dft", "energy_above_hull_meV_per_atom": 0, "magnetic_order": "none"}, "notes_on_the_results": {"notes": ["The second strongest line, at 296 cm⁻¹, is 87% as strong as the strongest, so a small error could make them change places.", "The Born charges, as means over directions and each element's atoms, are 2.22 for Ca, 2.14 for Al and −2.93 for N. A line's dipole needn't follow from the mean Born charges, since their principal values run from 1.57 to 2.58 for Al."]}, "run_times": {"this_property": ["r²SCAN DFPT Γ-point phonons, permittivity and Born charges with their ground state (28 atoms, 24 k-points, further k-points of its own for the field's response): 81 s on 16 vCPUs (AMD EPYC)."]}}